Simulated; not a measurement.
{"formula": "Mg3Ni4As4", "space_group": "Immm", "property": "relaxed structure and formation energy", "method": {"name": "r²SCAN", "program": "dft", "known_error": "On compounds other than oxides and halides in our tests, it missed measured formation enthalpies by 0.06 eV per atom and volumes by 1.6% on average. Its competing phases and elements may have used any of our builds. Put on one zero, their energies agreed within 0.13 meV per atom in nine of ten, but about one magnetic run in fifty ended in another state."}, "notes": ["A learned potential took the relaxation's first steps, and DFT finished it. No distortion of lower symmetry was looked for, except any that an order of spins or orbitals brings, so the crystal may be unstable against one.", "The hull is built from a list of measured and predicted phases of these elements, in the same method. Most of those were relaxed by a learned potential and then loosely by DFT, which in a few left the potential's cell as it was.", "In our tests the cohesive energies of 22 transition metals missed by 0.4 eV per atom on average, and a compound carries its elements' errors in proportion.", "The states at the Fermi level are averaged over about 0.1 eV.", "A label such as Mg1 counts that element's sites, in the structure's order.", "The formation energy is relative to hcp Mg, ferromagnetic fcc Ni and black As (not its usual form).", "Our list of phases has no other structure of this formula, so none was compared."], "values": {"formation_energy_eV_per_atom": -0.435, "energy_above_hull_meV_per_atom": 62, "cohesive_energy_eV_per_atom": 3.64, "band_gap_eV": 0.0, "states_at_fermi_level_per_eV_per_atom": 0.43, "unenhanced_sommerfeld_coefficient_mJ_per_K2_per_mol_of_atoms": 1.0, "density_g_per_cm3": 6.18, "volume_Å3_per_atom": 14.82, "magnetic_order": "none", "dimensions_of_bonding": 3, "is_polar": false, "nearest_neighbours_Å": {"Ni–As": 2.36, "Mg–As": 2.76}, "neighbours": {"Mg1": "6 As (4 at 2.76 and 2 at 2.82 Å) [MgAs₆ octahedron]", "Mg2": "6 As (2 at 2.76 and 4 at 2.85 Å) and 6 Ni (2 at 2.83 and 4 at 2.86 Å) [distorted MgAs₆ trigonal prism]", "Ni": "4 As (2 at 2.36 and 2 at 2.41 Å), 3 Ni (1 at 2.60 and 2 at 2.77 Å) and 3 Mg (1 at 2.83 and 2 at 2.86 Å) [NiAs₄ tetrahedron]", "As1": "2 Ni at 2.36 Å (148° apart), 1 As at 2.67 Å and 6 Mg (2 at 2.76 and 4 at 2.85 Å)", "As2": "6 Ni (2 at 2.36 and 4 at 2.41 Å) and 3 Mg (2 at 2.76 and 1 at 2.82 Å)"}, "shortest_distances_of_other_pairs_Å": {"Mg–Mg": 3.18}, "lowest_mixture_of_other_formulas": [{"formula": "Mg3As2", "space_group": "Ia-3", "share_of_atoms": 0.455, "formation_energy_eV_per_atom": -0.794, "structure_is_from": "the Materials Project"}, {"formula": "Ni12As5", "space_group": "I4/m", "share_of_atoms": 0.377, "formation_energy_eV_per_atom": -0.224, "structure_is_by_analogy": true}, {"formula": "Ni11As8", "space_group": "P4_12_12", "share_of_atoms": 0.169, "formation_energy_eV_per_atom": -0.309, "structure_is_from": "the Materials Project"}], "energy_above_that_mixture_meV_per_atom": 62}, "structure": {"cell": {"a": 3.901, "b": 6.568, "c": 12.728}, "sites": [["Mg", "2a", 0, 0, 0], ["Mg", "4j", 0.5, 0, 0.3752], ["Ni", "8l", 0, 0.3023, 0.3222], ["As", "4h", 0, 0.2031, 0.5], ["As", "4i", 0, 0, 0.2218]], "relaxed_in": "r²SCAN", "before_relaxation": {"source": "a calculated one from the Alexandria database", "space_group": "Immm", "cell": {"a": 3.939, "b": 6.641, "c": 12.867}, "sites": [["Mg", "2a", 0, 0, 0], ["Mg", "4j", 0.5, 0, 0.3751], ["Ni", "8l", 0, 0.3013, 0.3217], ["As", "4h", 0, 0.2034, 0.5], ["As", "4i", 0, 0, 0.2208]]}}, "notes_on_the_results": {"notes": ["Through its 6 As, Mg1 shares edges with 6 Mg and 8 Ni, and corners with 12 Mg (Mg–As–Mg 135 to 145°) and 4 Ni. Through its 6 As, Mg2 shares faces with 3 Mg, edges with 4 Mg and 6 Ni, and corners with 6 Mg (Mg–As–Mg 135 to 145°) and 8 Ni. Through its 4 As, Ni shares edges with 5 Mg and 3 Ni, and corners with 5 Mg and 10 Ni (Ni–As–Ni 108 to 153°).", "No lower state came from starting with parallel or opposed spins."]}, "run_times": {"relaxation_and_ground_state": ["The learned potential PET-OMat, first guess at the structure, which DFT may not use (11 atoms): 9 s on 4 vCPUs (Intel Xeon).", "r²SCAN single point, 8 runs (11 atoms): from 9 s (192 k-points, light settings) to 21 s (192 k-points, spin-polarised, light settings) on 4 vCPUs (AMD EPYC), summing to 2.1 min.", "r²SCAN single point, 3 runs (spin-polarised, light settings): from 8 s (11 atoms, 192 k-points) to 12 s (22 atoms, 96 k-points) on 16 vCPUs (AMD EPYC), summing to 28 s.", "r²SCAN relaxation (11 atoms, 240 k-points, 7 steps): 11 s on 16 vCPUs (AMD EPYC).", "r²SCAN single point with band energies (11 atoms, 300 k-points, bands at 210 k-points): 13 s on 16 vCPUs (AMD EPYC).", "Together these used 23 vCPU-minutes."]}}